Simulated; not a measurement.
{"formula": "V4CrPt5", "space_group": "P4/mmm", "property": "magnetocrystalline anisotropy and orbital moments", "method": {"name": "r²SCAN with spin–orbit coupling, in the projected form, by second variation, summed by tetrahedra", "program": "dft", "known_error": "On 20 ferromagnetic metals in our tests, given their measured structures and orders, it had the measured easy direction for 16 and the anisotropy constant within a factor of two for 10, but another order can reverse its sign. r²SCAN has no unique form for spins that can tilt. On 60 random magnets with small cells, in the DFT code but with smearing, older PAW data and coarser k-meshes, the spin–orbit part in its multicollinear form, which we trust less, differed from the projected form's by a median of 21%, and had the other sign for 6. In the projected form, second variation came within 10% of self-consistent runs for 56 of the 58 of those that had both."}, "notes": ["With so heavy an element, second variation can be a third off a self-consistent result.", "The anisotropy is for 0 K, and includes the dipolar energy. We haven't tested the orbital moments against measurements.", "The remaining notes are on the crystal's structure and ground state.", "r²SCAN puts the magnetic metals Cr, Fe and Co too low in energy beside many of their compounds, so one that has been made can seem unstable, most of all where that element is among its competing phases.", "r²SCAN can give a metal moments that are too large, or that the real one lacks, and can choose the wrong order."], "values": {"anisotropy_constant_MJ_per_m3": -3.29, "anisotropy_energy_meV_per_magnetic_atom": -0.58, "easy_plane_at_right_angles_to": "c", "direction_is_clear_of_the_k_point_error": true, "orbital_moments_μB": {"spins along c": {"V1": -0.001, "V2": 0.001, "Cr": 0.002}, "spins along a": {"V1": 0.012, "V2": 0.01, "Cr": 0.028}}}, "structure": {"cell": {"a": 2.714, "c": 19.326}, "sites": [["V", "2g", 0, 0, 0.1998], ["V", "2g", 0, 0, 0.3999], ["Cr", "1a", 0, 0, 0], ["Pt", "1d", 0.5, 0.5, 0.5], ["Pt", "2h", 0.5, 0.5, 0.1022], ["Pt", "2h", 0.5, 0.5, 0.3003]], "relaxed_in": "r²SCAN", "starting_structure": "a calculated one from the Alexandria database"}, "ground_state": {"method": "r²SCAN", "program": "dft", "energy_above_hull_meV_per_atom": 35, "magnetic_order": "antiferromagnetic"}, "notes_on_the_results": {"notes": ["In the calculated order, spins are opposed in all of the Cr–Cr pairs at 2.71 Å and in all of the V1–V1 pairs at 2.71 Å. An element's sites are numbered as they come in the structure. The real crystal's pattern can be another.", "Spin–orbit coupling is added to the collinear state by second variation. In r²SCAN the spin moments within atomic spheres are V1 ±1.16, V2 ±0.95, Cr ±3.15 μB. The magnetic atoms are taken to be those of V1, V2 and Cr.", "The spins lie in the plane at right angles to c. Along c they cost 0.58 meV per magnetic atom more, so K = −3.29 MJ/m³, to within about 0.02 from the k-points and how they are summed.", "In meV per magnetic atom, the energy along a less that along c is made of −0.61 from spin–orbit coupling in second variation with smearing, +0.01 from removing the smearing and +0.02 from the dipolar fields between the atoms (without a sample's shape). Half the change in each element's spin–orbit energy is V +0.05, Cr +0.07, Pt −0.76. That splits what two elements cause together equally between them, and would add up to the first part if second order were exact.", "Orbital moments are means over a site's atoms, projected on orthogonalised (Löwdin) atomic orbitals, in second variation, and positive where parallel to the atom's spin.", "The dipolar part is summed over the spin density of the run without spin–orbit coupling. It leaves out each atom's field on itself, taking an atom to be all the points that lie nearest to it.", "In its projected form, r²SCAN sees the spin density only along the direction that is being tested, so a tilt of the spins away from that direction has no exchange field.", "The finest k-mesh has 1,352 points. The directions' energies are summed on it by tetrahedra, which have no smearing but converge more slowly with the k-mesh. The density, the spin and orbital moments and the elements' shares have a Gaussian smearing of 0.1 eV. The PAW data and the cutoff, of 627 eV, are the defaults of the DFT code."]}, "run_times": {"this_property": ["r²SCAN single point (20 atoms, 169 k-points, spin-polarised): 1.8 min on 8 vCPUs (Intel Xeon).", "NumPy and SciPy, dipolar sum over the spin density: 26 s on 8 vCPUs (Intel Xeon).", "r²SCAN single point with force-theorem magnetic anisotropy, continued from the converged state, 2 runs (20 atoms, 169 k-points, spin-polarised): 4.9 min and 18 min (1,352-point k-mesh for the non-self-consistent bands) on 8 vCPUs (Intel Xeon).", "Together these used 3.3 vCPU-hours."]}}